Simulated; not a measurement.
{"formula": "LuH2", "space_group": "Fm-3m", "property": "sound speeds, the Debye temperature, and rough estimates of the thermal conductivity", "method": {"name": "Christoffel's equation for sound, starting from the crystal as relaxed in r²SCAN", "program": "VASP 6.6.1", "run_in": "r²SCAN", "by_quantity": ["Debye temperature, longitudinal speed of sound, transverse speed of sound: r²SCAN, from the elastic constants"], "in_general": "The elastic constants, from strained cells in the ground state's own method, give the speeds and the Debye temperature. Cahill's model gives the conductivity of a glass, and Slack's formula a rough one for the crystal, with no scattering calculated and the anharmonicity guessed from Poisson's ratio. In our test on 51 measured crystals, with r²SCAN's elastic constants, Slack's was typically off by a factor of 2.6, either way. The ground state's own program gives the stresses. Our own scripts fit the elastic constants to them, and apply the published formulas."}, "structure": {"cell": {"a": 5.004}, "sites": [["Lu", "4a", 0, 0, 0], ["H", "8c", 0.25, 0.25, 0.25]], "relaxed_in": "r²SCAN", "starting_structure": "a measured one from the Crystallography Open Database"}, "values": {"longitudinal_sound_speed_of_a_polycrystal_in_km/s": 4.45, "shear_sound_speed_of_a_polycrystal_in_km/s": 2.66, "Debye_mean_of_the_sound_speeds_in_km/s": 2.92, "highest_sound_speed_in_any_direction_in_km/s": 4.74, "lowest_sound_speed_in_any_direction_in_km/s": 2.21, "acoustic_impedance_of_a_polycrystal_in_MRayl": 41.8, "Debye_temperature_from_the_elastic_constants_in_K": 398, "least_lattice_thermal_conductivity_at_300_K_by_Cahill's_model_in_W/(m_K)": 1.03, "lattice_thermal_conductivity_at_300_K_by_Slack's_formula_in_W/(m_K)": null}, "notes_on_the_results": {"notes": ["Sound, from the elastic constants by VASP's r²SCAN: in a polycrystal 4.45 km/s lengthwise and 2.66 in shear, from a bulk modulus of 97.3 GPa, a shear modulus of 66.6 GPa and a density of 9.38 g/cm³. Its acoustic impedance is 41.8 MRayl.", "The three waves' speeds in km/s are 4.11, 3.02 and 3.02 along a. Over all directions they range from 2.21 to 4.74.", "Debye temperature: 398 K, from a mean speed of 2.92 km/s, which is over the single crystal's directions and weights the slowest waves most.", "Cahill's model gives 1.03 W/(m K) at 300 K for the conductivity that its lattice would have as a glass, which is roughly the least that it could have.", "In r²SCAN it is a metal, whose electrons carry and scatter heat, so Slack's estimate is left out."]}, "run_times": {"this_calculation": ["The learned potential PET-OMat, finite-difference Hessian to precondition DFT's relaxation, 2 runs (3 atoms): 7 s each on 4 vCPUs (Intel Xeon).", "VASP, r²SCAN relaxation in a fixed cell for the elastic constants, 2 runs (3 atoms, 21×21×21 k-mesh, 3 steps): 13 to 14 min each on 16 vCPUs (AMD EPYC).", "Together these used 7.2 vCPU-hours."]}}